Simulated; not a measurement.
{"formula": "LiGaAs2O7", "space_group": "C2", "property": "band gap under pressure", "method": {"name": "r²SCAN, from cells of slightly less and more volume with the shape and atoms relaxed, at 0 K", "program": "dft", "known_error": "In our tests of r²SCAN on nine mostly stiff crystals without moments, the gap's dE/d ln V was on average 1.0 eV from the measured one and its dE/dP 7 meV per GPa, though a soft crystal's error per GPa can be many times that."}, "notes": ["The remaining notes are on the crystal's structure and ground state.", "The gap in r²SCAN is typically 20 to 30% too narrow, by our tests."], "caution": "Some of these results are doubtful; see the notes after them.", "values": {"gap_slope_with_pressure_meV_per_GPa": 65.1, "gap_slope_with_log_volume_eV": -7.6, "least_direct_gap_slope_with_log_volume_eV": -7.0, "hydrostatic_bulk_modulus_GPa": 117}, "structure": {"cell": {"a": 6.654, "b": 8.191, "c": 4.703, "beta": 104.17}, "sites": [["Li", "2a", 0, 0, 0], ["Ga", "2a", 0, 0.3752, 0], ["As", "4c", 0.2151, 0.7152, 0.4065], ["O", "2b", 0, 0.8014, 0.5], ["O", "4c", 0.1067, 0.1946, 0.2736], ["O", "4c", 0.1631, 0.5308, 0.2633], ["O", "4c", 0.25, 0.3578, 0.8336]], "relaxed_in": "r²SCAN", "starting_structure": "a calculated one from the Materials Project"}, "ground_state": {"method": "r²SCAN", "program": "dft", "energy_above_hull_meV_per_atom": 0, "band_gap_eV": 3.77, "magnetic_order": "none"}, "notes_on_the_results": {"notes": ["With 2% less and more volume (steps of 0.02 in ln V), and the shape and atoms relaxed, the pressure changes by +2.42 and −2.25 GPa, which is a bulk modulus of 117 GPa. Each 1% of volume changes a by 0.40%, b by 0.41% and c by 0.20%, and the angles too.", "The r²SCAN gap changes by +151 meV when squeezed and by −153 meV when stretched, so dE/d ln V is −7.60 eV and dE/dP is 65.1 meV per GPa.", "The least direct gap changes by +137 meV when squeezed and by −143 meV when stretched, so its dE/d ln V is −7.00 eV and its dE/dP is 60.0 meV per GPa.", "Its elastic constants didn't settle whether the structure is mechanically stable, and these results are for it with its symmetry kept."]}, "run_times": {"this_property": ["r²SCAN relaxation in a fixed cell, 7 runs (11 atoms, 324 k-points): from 14 s (2 steps) to 31 s (6 steps) on 16 vCPUs (AMD EPYC), summing to 2.8 min.", "r²SCAN single point with band energies, 3 runs (11 atoms, 80 k-points, bands at 68 k-points): 14 to 16 s each on 4 vCPUs (AMD EPYC), summing to 45 s.", "Together these used 48 vCPU-minutes."]}}